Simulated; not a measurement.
{"series": "A radical breaks one of a surface atom's bonds (the surface: Si₀.₅Ge₀.₅(100)-(2×1), with one Cl on each dimer atom; the site: 6; the bond: to *Si (a back bond); the atom's end groups: Cl₃; the atom's bonds to the solid: 1; the atom that the radical attacks: the reacting one; the earlier steps: 2 × Cl₂)", "what_changes": "the etchant", "about": "These values are gathered from the members' own records, and the series may have further members that aren't given here. A pair of members is compared in the methods that have both. The methods disagree on it if two put it in opposite orders, each by more than any stated margin, and it's otherwise too close to tell if one is within that margin. Signs are counted likewise. A percentage is null where the mean size is within the margin. Agreement between methods doesn't show that they're right.", "quantities": [{"quantity": "the largest rise on the whole way from the reactants to the products, any desorption included, in eV", "methods_and_checks": ["Plane-wave PAW DFT on slabs in the DFT code, with no zero-point terms. A learned potential proposed the structures, r²SCAN+rVV10 converged them, and any other method is a single point on those. For five abstractions of H from silanes and germane by H or Br atoms in the gas, whose measured activation energies are 0.03 to 0.22 eV, r²SCAN+rVV10 and HSE06-D3(BJ) gave no barrier, and CCSD(T) on r²SCAN+rVV10's paths was 67% too low, so all missed our mark. The highest step of one atom's removal didn't predict the measured activation energies of eight whole etches of Si and SiO₂, and missed our mark. Three of those, all by halogens or their atoms, had a stage for which no path to a stable product was found, and the other five were off by 0.8 eV on average (about 80%). RPBE has no dispersion term, so can put a state that dispersion binds, as it does a large adsorbed molecule, far too high. The methods' agreement is therefore also counted without it. A value “on a cluster” is a hybrid's on the slab, corrected to the named method on a cluster that is cut from it, and so isn't independent of that hybrid's."], "members": [{"member": "Cl", "note": "Its own record lists a doubt. Earlier steps left its group in a pit, and the value includes the relief of any strain there. Its layer is crowded, and the value includes that strain or its relief.", "r²SCAN+rVV10": 0.4, "CCSD(T) on a cluster": 0.72, "HSE06-D3(BJ)": 0.55, "rev-vdW-DF2": 0.3, "RPBE": 0.47, "ωB97M-V on a cluster": 0.66}, {"member": "H", "note": "Its own record lists a doubt. Earlier steps left its group in a pit, and the value includes the relief of any strain there. Its layer is crowded, and the value includes that strain or its relief.", "r²SCAN+rVV10": 0.31, "HSE06-D3(BJ)": 0.39, "rev-vdW-DF2": 0.29, "RPBE": 0.47}], "agreement": {"margin": 0.03, "all methods but CCSD(T) on a cluster and RPBE and ωB97M-V on a cluster": {"on_each_member's_sign": {"agree": 2, "disagree": 0}, "on_each_pair's_order": {"agree": 0, "disagree": 0, "too_close_to_tell": 1}}, "all methods": {"on_each_member's_sign": {"agree": 2, "disagree": 0}, "on_each_pair's_order": {"agree": 0, "disagree": 0, "too_close_to_tell": 1}}, "HSE06-D3(BJ) against r²SCAN+rVV10": {"on_each_member's_sign": {"agree": 2, "disagree": 0}, "on_each_pair's_order": {"agree": 1, "disagree": 0}, "mean_difference": 0.115, "mean_absolute_difference_as_percent_of_the_mean_size": 32.4, "mean_absolute_difference_in_changes_between_members_as_percent_of_their_mean_size": 77.8}, "rev-vdW-DF2 against r²SCAN+rVV10": {"on_each_member's_sign": {"agree": 2, "disagree": 0}, "on_each_pair's_order": {"agree": 0, "disagree": 0, "too_close_to_tell": 1}, "mean_difference": -0.06, "mean_absolute_difference_as_percent_of_the_mean_size": 16.9, "mean_absolute_difference_in_changes_between_members_as_percent_of_their_mean_size": 88.9}, "RPBE against r²SCAN+rVV10": {"on_each_member's_sign": {"agree": 2, "disagree": 0}, "on_each_pair's_order": {"agree": 0, "disagree": 0, "too_close_to_tell": 1}, "mean_difference": 0.115, "mean_absolute_difference_as_percent_of_the_mean_size": 32.4, "mean_absolute_difference_in_changes_between_members_as_percent_of_their_mean_size": 100.0}}}, {"quantity": "the adsorption energy, in eV", "methods_and_checks": ["Plane-wave PAW DFT on slabs in the DFT code, with no zero-point terms. A learned potential proposed the structures, r²SCAN+rVV10 converged them, and any other method is a single point on those. For five abstractions of H from silanes and germane by H or Br atoms in the gas, whose measured activation energies are 0.03 to 0.22 eV, r²SCAN+rVV10 and HSE06-D3(BJ) gave no barrier, and CCSD(T) on r²SCAN+rVV10's paths was 67% too low, so all missed our mark. The highest step of one atom's removal didn't predict the measured activation energies of eight whole etches of Si and SiO₂, and missed our mark. Three of those, all by halogens or their atoms, had a stage for which no path to a stable product was found, and the other five were off by 0.8 eV on average (about 80%). RPBE has no dispersion term, so can put a state that dispersion binds, as it does a large adsorbed molecule, far too high. The methods' agreement is therefore also counted without it. A value “on a cluster” is a hybrid's on the slab, corrected to the named method on a cluster that is cut from it, and so isn't independent of that hybrid's."], "members": [{"member": "Cl", "note": "Its own record lists a doubt. Earlier steps left its group in a pit, and the value includes the relief of any strain there. Its layer is crowded, and the value includes that strain or its relief.", "r²SCAN+rVV10": -0.38, "CCSD(T) on a cluster": -0.25, "HSE06-D3(BJ)": -0.3, "rev-vdW-DF2": -0.5, "RPBE": -0.17, "ωB97M-V on a cluster": -0.28}, {"member": "H", "note": "Its own record lists a doubt. Earlier steps left its group in a pit, and the value includes the relief of any strain there. Its layer is crowded, and the value includes that strain or its relief.", "r²SCAN+rVV10": -0.06, "CCSD(T) on a cluster": -0.01, "HSE06-D3(BJ)": -0.02, "rev-vdW-DF2": -0.06, "RPBE": 0.07, "ωB97M-V on a cluster": 0.03}], "agreement": {"margin": 0.03, "all methods but CCSD(T) on a cluster and RPBE and ωB97M-V on a cluster": {"on_each_member's_sign": {"agree": 1, "disagree": 0, "too_close_to_tell": 1}, "on_each_pair's_order": {"agree": 1, "disagree": 0}}, "all methods": {"on_each_member's_sign": {"agree": 1, "disagree": 1}, "on_each_pair's_order": {"agree": 1, "disagree": 0}}, "HSE06-D3(BJ) against r²SCAN+rVV10": {"on_each_member's_sign": {"agree": 1, "disagree": 0, "too_close_to_tell": 1}, "on_each_pair's_order": {"agree": 1, "disagree": 0}, "mean_difference": 0.06, "mean_absolute_difference_as_percent_of_the_mean_size": 27.3, "mean_absolute_difference_in_changes_between_members_as_percent_of_their_mean_size": 12.5}, "rev-vdW-DF2 against r²SCAN+rVV10": {"on_each_member's_sign": {"agree": 2, "disagree": 0}, "on_each_pair's_order": {"agree": 1, "disagree": 0}, "mean_difference": -0.06, "mean_absolute_difference_as_percent_of_the_mean_size": 27.3, "mean_absolute_difference_in_changes_between_members_as_percent_of_their_mean_size": 37.5}, "CCSD(T) on a cluster against r²SCAN+rVV10": {"on_each_member's_sign": {"agree": 1, "disagree": 0, "too_close_to_tell": 1}, "on_each_pair's_order": {"agree": 1, "disagree": 0}, "mean_difference": 0.09, "mean_absolute_difference_as_percent_of_the_mean_size": 40.9, "mean_absolute_difference_in_changes_between_members_as_percent_of_their_mean_size": 25.0}, "RPBE against r²SCAN+rVV10": {"on_each_member's_sign": {"agree": 1, "disagree": 1}, "on_each_pair's_order": {"agree": 1, "disagree": 0}, "mean_difference": 0.17, "mean_absolute_difference_as_percent_of_the_mean_size": 77.3, "mean_absolute_difference_in_changes_between_members_as_percent_of_their_mean_size": 25.0}, "ωB97M-V on a cluster against r²SCAN+rVV10": {"on_each_member's_sign": {"agree": 1, "disagree": 0, "too_close_to_tell": 1}, "on_each_pair's_order": {"agree": 1, "disagree": 0}, "mean_difference": 0.095, "mean_absolute_difference_as_percent_of_the_mean_size": 43.2, "mean_absolute_difference_in_changes_between_members_as_percent_of_their_mean_size": 3.1}}}, {"quantity": "the reaction energy, in eV", "methods_and_checks": ["Plane-wave PAW DFT on slabs in the DFT code, with no zero-point terms. A learned potential proposed the structures, r²SCAN+rVV10 converged them, and any other method is a single point on those. For five abstractions of H from silanes and germane by H or Br atoms in the gas, whose measured activation energies are 0.03 to 0.22 eV, r²SCAN+rVV10 and HSE06-D3(BJ) gave no barrier, and CCSD(T) on r²SCAN+rVV10's paths was 67% too low, so all missed our mark. The highest step of one atom's removal didn't predict the measured activation energies of eight whole etches of Si and SiO₂, and missed our mark. Three of those, all by halogens or their atoms, had a stage for which no path to a stable product was found, and the other five were off by 0.8 eV on average (about 80%). RPBE has no dispersion term, so can put a state that dispersion binds, as it does a large adsorbed molecule, far too high. The methods' agreement is therefore also counted without it. A value “on a cluster” is a hybrid's on the slab, corrected to the named method on a cluster that is cut from it, and so isn't independent of that hybrid's."], "members": [{"member": "Cl", "note": "Its own record lists a doubt. Earlier steps left its group in a pit, and the value includes the relief of any strain there. Its layer is crowded, and the value includes that strain or its relief.", "r²SCAN+rVV10": -3.96, "HSE06-D3(BJ)": -3.71, "rev-vdW-DF2": -3.8, "RPBE": -5.41}, {"member": "H", "note": "Its own record lists a doubt. Earlier steps left its group in a pit, and the value includes the relief of any strain there. Its layer is crowded, and the value includes that strain or its relief.", "r²SCAN+rVV10": -3.24, "HSE06-D3(BJ)": -3.0, "rev-vdW-DF2": -3.22, "RPBE": -4.89}], "agreement": {"margin": 0.03, "all methods but RPBE": {"on_each_member's_sign": {"agree": 2, "disagree": 0}, "on_each_pair's_order": {"agree": 1, "disagree": 0}}, "all methods": {"on_each_member's_sign": {"agree": 2, "disagree": 0}, "on_each_pair's_order": {"agree": 1, "disagree": 0}}, "HSE06-D3(BJ) against r²SCAN+rVV10": {"on_each_member's_sign": {"agree": 2, "disagree": 0}, "on_each_pair's_order": {"agree": 1, "disagree": 0}, "mean_difference": 0.245, "mean_absolute_difference_as_percent_of_the_mean_size": 6.8, "mean_absolute_difference_in_changes_between_members_as_percent_of_their_mean_size": 1.4}, "rev-vdW-DF2 against r²SCAN+rVV10": {"on_each_member's_sign": {"agree": 2, "disagree": 0}, "on_each_pair's_order": {"agree": 1, "disagree": 0}, "mean_difference": 0.09, "mean_absolute_difference_as_percent_of_the_mean_size": 2.5, "mean_absolute_difference_in_changes_between_members_as_percent_of_their_mean_size": 19.4}, "RPBE against r²SCAN+rVV10": {"on_each_member's_sign": {"agree": 2, "disagree": 0}, "on_each_pair's_order": {"agree": 1, "disagree": 0}, "mean_difference": -1.55, "mean_absolute_difference_as_percent_of_the_mean_size": 43.1, "mean_absolute_difference_in_changes_between_members_as_percent_of_their_mean_size": 27.8}}}]}